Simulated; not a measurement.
{"formula": "CoMnSe4", "space_group": "P2/m", "property": "Bader charges", "method": {"name": "r²SCAN+rVV10, with Bader's analysis of the density", "program": "our DFT code", "known_error": "In our tests on over 100 crystals, our DFT code's and VASP's mean charges of an element differed by 0.01 e in the median, and by about 0.3 e at most, in perchlorates, where our DFT code's match a calculation with all the electrons."}, "notes": ["Sites are numbered by element in the order of the structure's list, and are given only where an element's atoms differ by 0.05 e or more.", "A Bader charge is not an oxidation state: in a salt it's usually smaller, and in an alloy it also counts how the atoms share the space.", "Our own script averages the atoms' charges, and gives any maximum of the density on a bond between two like atoms of a non-metal or metalloid to those atoms.", "Electrons between the atoms, as in an electride, count as an atom's unless the density has a maximum there.", "The remaining notes are on the crystal's structure and ground state.", "Without a U, r²SCAN+rVV10 can turn an insulating sulfide or selenide with moments into a metal, as r²SCAN did GaV₄S₈ in our tests, though most such metals had no gap in HSE06 either.", "r²SCAN+rVV10 can give a metal moments that are too large, or that the real one lacks, and can choose the wrong order."], "structure": {"cell": {"a": 5.436, "b": 3.507, "c": 6.058, "beta": 90.32}, "sites": [["Co", "1a", 0, 0, 0], ["Mn", "1f", 0, 0.5, 0.5], ["Se", "2m", 0.2491, 0, 0.3247], ["Se", "2n", 0.2383, 0.5, 0.846]], "relaxed_in": "r²SCAN+rVV10", "starting_structure": "a calculated one from the Alexandria database"}, "values": {"mean_charges_e": {"Co": 0.57, "Mn": 1.1, "Se": -0.42}, "charges_of_unlike_sites_e": {"Se1": -0.46, "Se2": -0.38}, "mean_basin_volumes_Å3": {"Co": 10.2, "Mn": 10.1, "Se": 23.8}}, "ground_state": {"method": "r²SCAN+rVV10", "program": "our DFT code", "energy_above_hull_meV_per_atom": 45, "magnetic_order": "ferromagnetic"}, "run_times": {"this_property": ["Our DFT code, r²SCAN+rVV10 single point with Bader charges (6 atoms, 720 k-points, spin-polarised): 50 s on 16 vCPUs (AMD EPYC)."]}}